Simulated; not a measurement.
{"formula": "MgTi2NiIr2Al2", "space_group": "P-4m2", "property": "Mössbauer parameters", "of": {"nucleus": "193Ir"}, "method": {"name": "r²SCAN", "program": "dft", "known_error": "These runs use the DFT code's usual PAW data, as the ground state did."}, "notes": ["The hyperfine field rests on the calculated magnetic order, leaves out its orbital and dipolar parts, which can be as large, and isn't given as a value. It has hardly been tested at this nucleus, and may be several times off.", "Spin–orbit coupling is left out, which can move the gradients at and beside Ir. In our tests it moved some heavy elements' by next to nothing, and Bi's in Bi₂Se₃ by over half.", "The gradients are those of the magnetic state, whose order, uneven filling of the orbitals or slight distortion can give a site a gradient or an asymmetry that the structure's symmetry forbids.", "The remaining notes are on the crystal's structure and ground state.", "r²SCAN can choose the wrong magnetic order, or give one to a crystal that really has none."], "caution": "The crystal's structure or ground state is in some doubt; see the notes after the results.", "structure": {"cell": {"a": 4.312, "c": 6.152}, "sites": [["Mg", "1a", 0, 0, 0], ["Ti", "2g", 0, 0.5, 0.2584], ["Ni", "1c", 0.5, 0.5, 0.5], ["Ir", "1b", 0.5, 0.5, 0], ["Ir", "1d", 0, 0, 0.5], ["Al", "2g", 0, 0.5, 0.7393]], "relaxed_in": "r²SCAN", "starting_structure": "a calculated one from the Open Quantum Materials Database"}, "values": {"sites": {"Ir1": {"isomer_shift_mm_per_s": 1.09, "quadrupole_splitting_mm_per_s": 2.8, "Vzz_1e21_V_per_m2": 18.1, "asymmetry": 0.0, "Vzz_axis": "along c", "contact_hyperfine_field_T": null}, "Ir2": {"isomer_shift_mm_per_s": 1.32, "quadrupole_splitting_mm_per_s": -2.5, "Vzz_1e21_V_per_m2": -16.2, "asymmetry": 0.06, "Vzz_axis": "along c", "contact_hyperfine_field_T": null}}, "mean_isomer_shift_mm_per_s": 1.21}, "ground_state": {"method": "r²SCAN", "program": "dft", "energy_above_hull_meV_per_atom": 24, "magnetic_order": "antiferromagnetic"}, "notes_on_the_results": {"notes": ["The parameters are for atoms at rest. Velocities are for the γ ray of 73 keV. The splitting has the sign of eQVzz, for the ground level's tabulated quadrupole moment Q of +751 mb (Stone, IAEA, INDC(NDS)-0833, 2021). A site's number counts its element's sites in the structure's order.", "At Ir1 the calculation gives a contact hyperfine field of size 1.1 T.", "At Ir2 the calculation gives a contact hyperfine field of zero.", "By Löwdin's projections in the DFT code, Ir1's d orbitals hold 8.11 electrons, and dxy + dx²−y² − (dxz + dyz)/2 − dz² is +0.04, with z along the axis of Vzz; Ir2's d orbitals hold 8.10 electrons, and dxy + dx²−y² − (dxz + dyz)/2 − dz² is −0.02, with z along the axis of Vzz. These counts move charge from anions to cations, so they compare only between sites with like neighbours, and to about 0.03 electron. A positive imbalance makes Vzz more positive, but uneven p orbitals, which aren't counted, often outweigh it.", "The isomer shift is against Ir metal, from the density at the nucleus by a straight line that is fitted to the measured shifts of 7 sites. So few sites make the known error itself unsure, and five of them are complex ions, which we calculated in salts of our own choice.", "The remaining notes are on the crystal's structure and ground state.", "Calculated moments can open a gap as narrow as this crystal's in one that is really a metal, as r²SCAN's do in TaSe₂, though a real gap may also be wider."]}, "run_times": {"this_property": ["r²SCAN single point with electric field gradients (16 atoms, 180 k-points, spin-polarised): 2.0 min on 4 vCPUs (Intel Xeon).", "r²SCAN single point (16 atoms, 180 k-points, spin-polarised): 32 s on 16 vCPUs (AMD EPYC).", "Together these used 17 vCPU-minutes."]}}